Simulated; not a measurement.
{"formula": "K2CaZn2Se4", "space_group": "C2/m", "property": "spin–orbit splittings at the band edges", "method": {"name": "r²SCAN with spin–orbit coupling", "program": "dft", "known_error": "In our tests on 11 semiconductors with no atom heavier than tellurium, r²SCAN's split-off energies were typically 5% under the measured ones (in Carrier and Wei, arXiv:cond-mat/0403409), while its gaps are usually too narrow, and its spin splittings have had only one test against measurement (Sakano et al., arXiv:1205.3005)."}, "notes": ["The bands, and so the gap, were made self-consistent with spin–orbit coupling, with no atom moved.", "The crystal has an inversion, which with time reversal keeps every level twofold, so no band's spins are split.", "The remaining notes are on the crystal's structure and ground state.", "The gap in r²SCAN+rVV10 is typically 20 to 30% too narrow, by our tests."], "values": {"r²SCAN_gap_without_the_coupling_eV": 2.32, "r²SCAN_gap_with_the_coupling_eV": 2.3, "valence_top_at": "Γ", "conduction_bottom_at": "Γ", "valence_spin_splitting_meV": 0, "valence_spin_splitting_coefficient_α_eV_Å": 0, "conduction_spin_splitting_meV": 0, "conduction_spin_splitting_coefficient_α_eV_Å": 0}, "structure": {"cell": {"a": 15.613, "b": 4.091, "c": 7.838, "beta": 109.88}, "sites": [["K", "4i", 0.1246, 0, 0.5461], ["Ca", "2a", 0, 0, 0], ["Zn", "4i", 0.3283, 0, 0.0226], ["Se", "4i", 0.2082, 0, 0.1784], ["Se", "4i", 0.4775, 0, 0.243]], "relaxed_in": "r²SCAN+rVV10", "starting_structure": "a calculated one from the Alexandria database"}, "ground_state": {"method": "r²SCAN+rVV10", "program": "dft", "energy_above_hull_meV_per_atom": 4, "magnetic_order": "none"}, "notes_on_the_results": {"notes": ["Without the coupling, neither edge is a threefold level that lies clear of the other bands, so no split-off energy is given."]}, "run_times": {"this_property": ["r²SCAN single point, 2 runs (9 atoms): 11 s (48 k-points) and 20 s (160 k-points) on 4 vCPUs (Intel Xeon).", "r²SCAN single point with band energies, 2 runs (9 atoms, 48 k-points): 15 s (bands at 21 k-points) and 25 s (bands at 91 k-points) on 4 vCPUs (Intel Xeon).", "r²SCAN+SOC single point with band energies (9 atoms, 48 k-points, with a search for the band edges over many further k-points): 22 s on 16 vCPUs (Intel Xeon).", "Together these used 11 vCPU-minutes."]}}